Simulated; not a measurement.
{"material": "Hf0.5Zr0.5O2 with Ga on 6.25% of the cation sites, Sc on 6.25% of the cation sites and compensating vacancies on 3.12% of the O sites, stress-free", "series": ["Hf0.5Zr0.5O2 with 2 X on cation sites, 2 Sc on cation sites and 2 anion vacancies, in a cell of 32 formula units, stress-free: the element X changes", "Hf0.5Zr0.5O2 with n Ga on cation sites, n Sc on cation sites and n anion vacancies, in a cell of 32 formula units, stress-free: the number n changes", "Fluorite oxides with 2 Ga on cation sites, 2 Sc on cation sites and 2 anion vacancies, in a cell of 32 formula units, stress-free: the host changes"], "method": "Plane-wave PAW DFT in our DFT code, with static nuclei, in a neutral periodic cell of 32 formula units, Hf14Zr14Ga2Sc2O62. Structures were searched with the learned potential PET-MAD, which also proposed the steps, and relaxed on r²SCAN+rVV10's forces at the k-point (¼, ¼, ¼). Values in r²SCAN, PBEsol and LDA are each relaxed again in that functional, on its own lattice, and HSE06's are single points on the r²SCAN+rVV10 structures. Energies, gaps and charges are taken on four k-points that include Γ, after a search for lower electronic states, which also tries spin in the main method, and in the others if the gap is narrow. A gap is between the last filled and the first empty level there, a defect's included. The smooth cutoff is centred at 570 eV, or 510 eV in HSE06. The cell's edges are free and its angles held. The polar phase's long axis is a, its polar and spacer layers alternate along b, and its polar axis is c. Space groups are those of the pure oxides. The starting state was tested for a plateau by relaxing its atoms further, towards 0.001 eV/Å, and then its cell if they moved, and any fall of over 0.5 meV per formula unit was kept. The reversed states and any minimum on a route weren't tested so. The cations are in one fixed quasi-random arrangement. Coordinations are Hoppe's effective ones, with their weighted bond lengths. The dopants' and vacancies' sites aren't searched again in the reversed state, so it can differ in energy. Uniform reversal is a climbing elastic band on which the rows of anions along c are held in step, as is the ions' net shift along a and b. The atoms are otherwise free. A barrier is its top over the starting state. That top wasn't tested for a second unstable direction, so a lower way may lie beside it. The polarisation is half the charge that a reversal moves along c, by Berry phases. Those phases, and the images' and the reversed state's energies, are at (¼, ¼, ¼). The steepest slope is the field along c at which the band's own path would run downhill throughout. Nothing is relaxed in a field, so it only estimates the intrinsic coercive field. Real films switch by nuclei and moving walls, at lower fields. The free path holds no atoms, and its barrier depends on the cell's size. It was searched with PET-MAD, on which its way between the saddles rests. The other methods have only the saddle that is highest in the main one.", "known_errors": ["The checks against measurements give mean differences, for r²SCAN+rVV10 unless another method is named. Our marks were set beforehand. A value's is in brackets, and changes between compositions or stresses have to be within 50% of their size, with 80% going the right way.", "The polarisation by the tetragonal route, against spontaneous ones inferred from Y-doped HfO2 films: 12% off on 3 values (mark 20%). This met our marks.", "That polarisation, against √3 times the remanent one of (111) HfO2 films with Ce, Y or Zr: 2.1 times as large on 5 values (mark 20%); the changes are 46% off; 2 of 2 go the right way. This missed our marks. A remanent value counts only the part of a film that is polar and switches.", "The steepest slope of a uniform reversal's energy against its polarisation, on the route where it's least, against the coercive fields along c of (111) HfO2 films with Ce, Y or Zr: 7.7 times as large on 5 values (mark 50%). This missed our marks. Films switch by nuclei and moving walls.", "Barriers have no measured values. Other dopants weren't checked, nor the effects of vacancies or strain.", "VASP's r²SCAN+rVV10 differs by 4% on 22 barriers (of 74 meV per formula unit on average).", "In undoped crystals, on 24 barriers (of 106 meV per formula unit on average), the differences from the RPA are 5% for r²SCAN+rVV10, 7% for r²SCAN, 5% for PBEsol, 9% for LDA and 12% for HSE06.", "The free path is searched twice, the second time harder, and the lower sound one is kept. ", "Our DFT code warns that the Berry phases' mesh is coarse, but 2×2×4 k-points changed 15 polarisations by 0.3% at most.", "Another quasi-random arrangement of the dopants changed 48 uniform barriers by 11% on average, and 37 meV per formula unit at most."], "doubts": ["Some of these results are doubtful; see the notes after them."], "starting_state": {"r²SCAN+rVV10": {"a_b_c_A": [5.242, 5.036, 5.063], "volume_per_cation_site_A3": 33.41, "by_element": {"Ga": {"coordination": 4.9, "bond_A": 1.963, "bader_charge_e": 2.0}, "Hf": {"coordination": 6.5, "bond_A": 2.12, "bader_charge_e": 2.72}, "Zr": {"coordination": 6.5, "bond_A": 2.133, "bader_charge_e": 2.68}, "Sc": {"coordination": 5.7, "bond_A": 2.096, "bader_charge_e": 2.11}, "O": {"coordination": 3.3, "bond_A": 2.115, "bader_charge_e": -1.35}}, "mean_anion_shifts_from_fluorite_A": {"tetragonal_along_a": 0.352, "polar_along_c": 0.245, "antipolar_along_c": 0.267}}, "gap_eV": {"r²SCAN+rVV10": 4.2, "HSE06": 5.31}}, "uniform_reversal": {"by the tetragonal structure": {"motion": "The threefold oxygens go back through their fluorite sites, and the same layers end polar.", "barrier_meV_per_formula_unit": {"r²SCAN+rVV10": 41.3, "r²SCAN": 40.8, "HSE06": 38.5}, "polarisation_uC_per_cm2": {"r²SCAN+rVV10": 44.1, "r²SCAN": 42.1, "PBEsol": 44.9}, "steepest_slope_as_a_field_there_and_back_MV_per_cm": {"r²SCAN+rVV10": [14.4, 11.4], "r²SCAN": [14.2, 10.2], "PBEsol": [13.7, 10.7]}, "reversed_state's_energy_meV_per_formula_unit": {"r²SCAN+rVV10": 29.8, "r²SCAN": 31.3, "PBEsol": 28.2}, "r²SCAN+rVV10": {"tetragonal_minimum": "yes", "anions'_mean_travel_against_the_cations_A": 0.481, "effective_charge_of_an_anion_over_that_travel_e": -1.97, "images": {"charge_switched_uC_per_cm2": [0.0, 6.6, 14.6, 23.2, 32.5, 41.6, 49.9, 55.9, 63.5, 71.3, 79.9, 83.4, 88.1], "energy_meV_per_formula_unit": [0.0, 10.3, 32.7, 41.4, 31.1, 9.9, -0.4, 4.5, 15.0, 25.9, 31.5, 31.1, 29.8], "largest_force_left_eV_per_A": 0.03}}, "top": {"r²SCAN+rVV10": {"a_b_c_A": [5.225, 5.06, 5.067], "volume_per_cation_site_A3": 33.5, "by_element": {"Ga": {"coordination": 4.1, "bond_A": 1.904, "bader_charge_e": 1.99}, "Hf": {"coordination": 6.4, "bond_A": 2.124, "bader_charge_e": 2.73}, "Zr": {"coordination": 6.1, "bond_A": 2.118, "bader_charge_e": 2.68}, "Sc": {"coordination": 5.7, "bond_A": 2.099, "bader_charge_e": 2.12}, "O": {"coordination": 3.1, "bond_A": 2.105, "bader_charge_e": -1.35}}, "mean_anion_shifts_from_fluorite_A": {"tetragonal_along_a": 0.321, "polar_along_c": 0.117, "antipolar_along_c": 0.124}}, "gap_eV": {"r²SCAN+rVV10": 4.16, "HSE06": 5.26}}}, "with the layers changing roles": {"motion": "The spacer layers turn polar as the polar ones turn into spacers. Halfway is the Pbcn structure, or the tetragonal one where the antipolar shift vanishes.", "barrier_meV_per_formula_unit": {"r²SCAN+rVV10": 54.2, "r²SCAN": 54.5, "PBEsol": 51.7, "LDA": 48.1, "HSE06": 57.0}, "polarisation_uC_per_cm2": {"r²SCAN+rVV10": 42.7, "r²SCAN": 40.4, "PBEsol": 43.2, "LDA": 45.2}, "steepest_slope_as_a_field_there_and_back_MV_per_cm": {"r²SCAN+rVV10": [11.1, 5.5], "r²SCAN": [12.9, 5.5], "PBEsol": [10.4, 5.5], "LDA": [7.3, 6.8]}, "reversed_state's_energy_meV_per_formula_unit": {"r²SCAN+rVV10": 39.5, "r²SCAN": 39.8, "PBEsol": 37.6}, "antipolar_shift_near_halfway_A": {"r²SCAN+rVV10": 0.01, "r²SCAN": 0.03, "PBEsol": 0.01, "LDA": 0.0}, "r²SCAN+rVV10": {"anions'_mean_travel_against_the_cations_A": 0.472, "effective_charge_of_an_anion_over_that_travel_e": -1.95, "images": {"charge_switched_uC_per_cm2": [0.0, 5.0, 8.9, 13.4, 18.5, 23.8, 28.4, 27.3, 37.8, 40.3, 40.7, 43.9, 54.0, 65.5, 66.1, 68.8, 74.9, 80.5, 85.4], "energy_meV_per_formula_unit": [0.0, 4.1, 10.3, 19.1, 30.4, 42.0, 47.9, 46.6, 40.9, 38.8, 38.5, 39.2, 46.8, 54.3, 54.3, 53.7, 48.7, 42.5, 39.5], "largest_force_left_eV_per_A": 0.07}}, "top": {"r²SCAN+rVV10": {"a_b_c_A": [5.228, 5.046, 5.054], "volume_per_cation_site_A3": 33.33, "by_element": {"Ga": {"coordination": 4.7, "bond_A": 1.954, "bader_charge_e": 2.0}, "Hf": {"coordination": 6.2, "bond_A": 2.116, "bader_charge_e": 2.73}, "Zr": {"coordination": 6.2, "bond_A": 2.126, "bader_charge_e": 2.67}, "Sc": {"coordination": 6.1, "bond_A": 2.128, "bader_charge_e": 2.12}, "O": {"coordination": 3.2, "bond_A": 2.112, "bader_charge_e": -1.35}}, "mean_anion_shifts_from_fluorite_A": {"tetragonal_along_a": 0.307, "polar_along_c": -0.109, "antipolar_along_c": 0.119}}, "gap_eV": {"r²SCAN+rVV10": 3.49, "HSE06": 4.57}}}, "across the cation planes": {"motion": "The threefold oxygens go on through a plane of cations, by the Pbcm structure. That moves charge the opposite way to the other two routes.", "barrier_meV_per_formula_unit": {"r²SCAN+rVV10": 136.9, "r²SCAN": 146.1, "PBEsol": 134.8, "LDA": 135.7, "HSE06": 161.8}, "polarisation_uC_per_cm2": {"r²SCAN+rVV10": 73.6, "r²SCAN": 74.8, "PBEsol": 72.9, "LDA": 73.7}, "steepest_slope_as_a_field_there_and_back_MV_per_cm": {"r²SCAN+rVV10": [14.7, 17.1], "r²SCAN": [15.4, 18.0], "PBEsol": [14.7, 17.7], "LDA": [15.3, 18.2]}, "reversed_state's_energy_meV_per_formula_unit": {"r²SCAN+rVV10": 8.8, "r²SCAN": 9.5, "PBEsol": 8.4, "LDA": 7.8}, "r²SCAN+rVV10": {"anions'_mean_travel_against_the_cations_A": 0.785, "effective_charge_of_an_anion_over_that_travel_e": -2.02, "images": {"charge_switched_uC_per_cm2": [0.0, 8.3, 34.5, 51.0, 67.7, 78.2, 88.0, 100.1, 113.6, 126.5, 138.0, 147.2], "energy_meV_per_formula_unit": [0.0, 8.4, 40.6, 82.8, 122.2, 133.8, 132.4, 137.3, 127.5, 92.5, 47.1, 17.9, 8.8], "largest_force_left_eV_per_A": 0.03}}, "top": {"r²SCAN+rVV10": {"a_b_c_A": [5.225, 4.964, 5.05], "volume_per_cation_site_A3": 32.74, "by_element": {"Ga": {"coordination": 4.8, "bond_A": 1.966, "bader_charge_e": 1.99}, "Hf": {"coordination": 6.4, "bond_A": 2.12, "bader_charge_e": 2.71}, "Zr": {"coordination": 6.1, "bond_A": 2.12, "bader_charge_e": 2.67}, "Sc": {"coordination": 5.9, "bond_A": 2.138, "bader_charge_e": 2.12}, "O": {"coordination": 3.1, "bond_A": 2.102, "bader_charge_e": -1.35}}, "mean_anion_shifts_from_fluorite_A": {"tetragonal_along_a": 0.345, "polar_along_c": 0.71, "antipolar_along_c": 0.692}}, "gap_eV": {"r²SCAN+rVV10": 3.99, "HSE06": 5.09}}}}, "easiest_uniform_route": {"r²SCAN+rVV10": "by the tetragonal structure", "r²SCAN": "by the tetragonal structure", "HSE06": "by the tetragonal structure"}, "lowest_free_path_found": {"search": "PET-MAD relaxed 14 paths, towards 3 reversed states. The one that was kept, by its r²SCAN+rVV10 top, began as the route by the tetragonal structure, taken as a moving front. It has 4 high summits in PET-MAD, of which r²SCAN+rVV10 refined 1.", "barrier_meV_per_formula_unit": {"r²SCAN+rVV10": 30.8, "r²SCAN": 31.8, "PBEsol": 28.3, "HSE06": 32.4}, "r²SCAN+rVV10": {"barrier_eV_per_cell": 0.99, "barrier_over_the_lowest_uniform_one": 0.75, "rows_of_oxygen_at_the_top": {"under a fifth of the way": 0, "on their way": 8, "over four fifths of the way": 0}}, "top": {"r²SCAN+rVV10": {"a_b_c_A": [5.199, 5.055, 5.059], "volume_per_cation_site_A3": 33.23, "by_element": {"Ga": {"coordination": 4.0, "bond_A": 1.886, "bader_charge_e": 1.99}, "Hf": {"coordination": 6.5, "bond_A": 2.132, "bader_charge_e": 2.73}, "Zr": {"coordination": 6.2, "bond_A": 2.126, "bader_charge_e": 2.68}, "Sc": {"coordination": 5.8, "bond_A": 2.12, "bader_charge_e": 2.12}, "O": {"coordination": 3.2, "bond_A": 2.113, "bader_charge_e": -1.35}}, "mean_anion_shifts_from_fluorite_A": {"tetragonal_along_a": 0.29, "polar_along_c": 0.028, "antipolar_along_c": 0.048}}, "gap_eV": {"r²SCAN+rVV10": 3.86, "HSE06": 4.94}}}, "changes": {"from": "Hf0.5Zr0.5O2, stress-free", "the barrier to uniform reversal by the tetragonal structure, in meV per formula unit": {"r²SCAN+rVV10": -20.9, "r²SCAN": -20.3, "HSE06": -20.9, "methods_agree_on_the_sign": "yes among these, but there is no value in LDA"}, "the barrier to uniform reversal with the layers changing roles, in meV per formula unit": "Not compared, as the two cases' bands pass by different structures halfway.", "the barrier to uniform reversal across the cation planes, in meV per formula unit": {"r²SCAN+rVV10": -11.3, "r²SCAN": -15.7, "PBEsol": -17.6, "LDA": -12.6, "HSE06": -19.7, "methods_agree_on_the_sign": "yes"}, "the barrier on the lowest free path found, in meV per formula unit": {"methods_agree_on_the_sign": "yes among these, but there is no value in LDA", "note": "The two paths lead to different reversed states, by different routes, which the methods can rank differently."}, "the polarisation that reverses by the tetragonal structure, in μC/cm²": {"r²SCAN+rVV10": -9.7, "r²SCAN": -9.9, "PBEsol": -9.6, "methods_agree_on_the_sign": "yes among these, but there is no value in LDA"}, "the polarisation that reverses across the cation planes, in μC/cm²": {"r²SCAN+rVV10": 6.3, "r²SCAN": 6.3, "PBEsol": 5.9, "LDA": 7.0, "methods_agree_on_the_sign": "yes"}}, "r²SCAN+rVV10_structure_at_the_top_by_the_tetragonal_structure": {"cell_A": [[10.45, 0.0, 0.0], [0.0, 10.121, 0.0], [0.0, 0.0, 10.134]], "fractional_positions": {"Ga": "0.0012 0.9973 0.0177; 0.5082 0.4973 0.5173", "Hf": "0.0116 0.9997 0.5095; 0.9861 0.2336 0.7584; 0.0080 0.5032 0.5049; 0.9902 0.7461 0.2526; 0.2542 0.2545 0.5111; 0.2593 0.7386 0.4998; 0.4971 0.2668 0.2746; 0.4871 0.2509 0.7577; 0.5157 0.5141 0.0058; 0.5083 0.7369 0.2787; 0.7284 0.0041 0.7558; 0.7609 0.2427 0.9991; 0.7618 0.2379 0.5036; 0.7624 0.7444 0.0037", "Zr": "0.9880 0.2443 0.2502; 0.0120 0.5047 0.0039; 0.9851 0.7451 0.7539; 0.2364 0.0232 0.2628; 0.2426 0.0157 0.7612; 0.2648 0.2625 0.0217; 0.2401 0.5084 0.7500; 0.2621 0.7267 0.0092; 0.5039 0.0195 0.0169; 0.5060 0.0073 0.5091; 0.7346 0.0018 0.2513; 0.7426 0.4949 0.2598; 0.7402 0.5032 0.7530; 0.7581 0.7410 0.5093", "Sc": "0.2318 0.5041 0.2649; 0.4952 0.7293 0.7402", "O": "0.1486 0.1539 0.1493; 0.1057 0.1352 0.3894; 0.1402 0.1442 0.6418; 0.0992 0.0981 0.8944; 0.0847 0.3934 0.1529; 0.1585 0.3932 0.4109; 0.0771 0.3953 0.6609; 0.1720 0.3971 0.9063; 0.1433 0.6404 0.1398; 0.1028 0.6425 0.3901; 0.1391 0.6408 0.6336; 0.1140 0.6480 0.8850; 0.0944 0.8978 0.1514; 0.1709 0.8996 0.4149; 0.0830 0.9015 0.6750; 0.3955 0.1275 0.1501; 0.3546 0.1284 0.3921; 0.3878 0.1091 0.6407; 0.3559 0.1291 0.8886; 0.3435 0.3750 0.1643; 0.4130 0.3708 0.4244; 0.3268 0.3499 0.6712; 0.4248 0.3646 0.9141; 0.4089 0.6525 0.1168; 0.3467 0.6387 0.3544; 0.3905 0.6090 0.6085; 0.3657 0.6194 0.8722; 0.3316 0.9064 0.0143; 0.4109 0.8615 0.4162; 0.3288 0.8464 0.7104; 0.6446 0.1381 0.1297; 0.6056 0.1208 0.3803; 0.6375 0.1400 0.6323; 0.6033 0.1417 0.8820; 0.5845 0.4015 0.1567; 0.6597 0.3614 0.3887; 0.5788 0.3994 0.6568; 0.6729 0.3994 0.9122; 0.6528 0.6426 0.1438; 0.6020 0.6070 0.3960; 0.6457 0.6387 0.6382; 0.6135 0.6429 0.8869; 0.5603 0.8982 0.1638; 0.6585 0.8672 0.3904; 0.5826 0.8923 0.6516; 0.6584 0.8978 0.9148; 0.8973 0.1078 0.1204; 0.8560 0.1109 0.3755; 0.8906 0.1091 0.6257; 0.8461 0.1213 0.8670; 0.8341 0.3493 0.1583; 0.9098 0.3587 0.4088; 0.8299 0.3468 0.6634; 0.9247 0.3509 0.9133; 0.8974 0.6135 0.1305; 0.8560 0.6162 0.3802; 0.8907 0.6103 0.6308; 0.8618 0.6160 0.8802; 0.8297 0.8510 0.1659; 0.9204 0.8545 0.4160; 0.8300 0.8539 0.6680; 0.9296 0.8567 0.9228"}}, "notes_on_the_results": {"doubts": ["Of two searches for the stress-free polar phase, before any neutral vacancy was added, the less distorted cell was kept, which lay 21% of the way to another phase or variant. The other, at 27%, was 6 meV per formula unit lower in r²SCAN+rVV10.", "In LDA, the reversed state of the route by the tetragonal structure relaxed to a structure nearer to the tetragonal phase. It ended 0.22 Å rms from the pure tetragonal phase, with 1 atom over 0.7 Å from its sites, and 16% of the way to the polar phase.", "On the route by the tetragonal structure, in r²SCAN+rVV10, r²SCAN and PBEsol, an atom ends on another site than its own, as when it fills a vacancy. That hop is part of the route's energies and of the charge that it moves.", "On the route across the cation planes, in r²SCAN+rVV10, r²SCAN, PBEsol and LDA, an atom ends on another site than its own, as when it fills a vacancy. That hop is part of the route's energies and of the charge that it moves.", "In LDA no saddle was found near the free path's top, so it has no value there."]}, "run_times": ["tighter r²SCAN+rVV10 relaxations of the phases in our DFT code, 12 runs (94 atoms): 51 to 282 s each on 8 vCPUs (AMD EPYC, Intel Xeon).", "one route's r²SCAN+rVV10 relaxations and elastic bands in our DFT code, with starts and steps from PET-MAD, 3 runs (94 atoms): 1,583 to 4,075 s each on 8 vCPUs (Intel Xeon).", "a search for paths with PET-MAD, and its r²SCAN+rVV10 saddles in our DFT code, 2 runs (94 atoms): 1,394 to 1,704 s each on 16 vCPUs (AMD EPYC, Intel Xeon).", "r²SCAN+rVV10 single points in our DFT code, with a search for lower electronic states and Bader charges (94 atoms): 2,327 s on 8 vCPUs (Intel Xeon).", "the phases, bands and saddle relaxed again in r²SCAN, in our DFT code, with steps from PET-MAD (94 atoms): 5,531 s on 8 vCPUs (Intel Xeon).", "tighter r²SCAN relaxations of the phases in our DFT code (94 atoms): 725 s on 8 vCPUs (Intel Xeon).", "r²SCAN single points in our DFT code, with a search for lower electronic states (94 atoms): 1,093 s on 8 vCPUs (Intel Xeon).", "the phases, bands and saddle relaxed again in PBEsol, in our DFT code, with steps from PET-MAD (94 atoms): 3,330 s on 8 vCPUs (Intel Xeon).", "tighter PBEsol relaxations of the phases in our DFT code (94 atoms): 231 s on 8 vCPUs (Intel Xeon).", "PBEsol single points in our DFT code, with a search for lower electronic states (94 atoms): 157 s on 8 vCPUs (AMD EPYC).", "the phases, bands and saddle relaxed again in LDA, in our DFT code, with steps from PET-MAD (94 atoms): 4,060 s on 8 vCPUs (Intel Xeon).", "tighter LDA relaxations of the phases in our DFT code (94 atoms): 199 s on 8 vCPUs (Intel Xeon).", "LDA single points in our DFT code, with a search for lower electronic states (94 atoms): 240 s on 8 vCPUs (Intel Xeon).", "HSE06 single points in our DFT code, with a search for lower electronic states (94 atoms): 2,487 s on 16 vCPUs (Intel Xeon).", "r²SCAN+rVV10 single points in our DFT code, with a search for lower electronic states and Berry phases (94 atoms): 2,095 s on 8 vCPUs (Intel Xeon).", "r²SCAN single points in our DFT code, with a search for lower electronic states and Berry phases (94 atoms): 4,109 s on 8 vCPUs (Intel Xeon).", "PBEsol single points in our DFT code, with a search for lower electronic states and Berry phases (94 atoms): 1,101 s on 8 vCPUs (Intel Xeon).", "LDA single points in our DFT code, with a search for lower electronic states and Berry phases (94 atoms): 1,145 s on 8 vCPUs (Intel Xeon).", "r²SCAN+rVV10 single points in our DFT code, with a search for lower electronic states, 2 runs (94 atoms): 250 to 258 s each on 8 vCPUs (AMD EPYC 9755, Intel Xeon)."]}